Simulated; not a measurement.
{"formula": "MnSnSe3", "space_group": "P2_1/m", "property": "altermagnetism and spin splitting", "method": {"name": "r²SCAN+rVV10", "program": "dft", "known_error": "Its classing of a given order agreed with a second analysis for all 137 antiferromagnets in our tests, so it is as sure as the calculated order and structure."}, "notes": ["These values belong to the calculated collinear order, which may well not be the real one, and another order would have others.", "The values leave out spin–orbit coupling.", "The remaining notes are on the crystal's structure and ground state.", "Without a U, r²SCAN+rVV10 can turn an insulating sulfide or selenide with moments into a metal, as r²SCAN did GaV₄S₈ in our tests, though most such metals had no gap in HSE06 either.", "r²SCAN+rVV10 can give a metal moments that are too large, or that the real one lacks, and can choose the wrong order."], "structure": {"cell": {"a": 6.655, "b": 3.821, "c": 9.356, "beta": 90.6}, "sites": [["Mn", "2e", 0.0782, 0.25, 0.3199], ["Sn", "2e", 0.4214, 0.25, 0.698], ["Se", "2e", 0.075, 0.25, 0.8261], ["Se", "2e", 0.3899, 0.25, 0.1585], ["Se", "2e", 0.7633, 0.25, 0.5048]], "relaxed_in": "r²SCAN+rVV10", "starting_structure": "a calculated one from the Alexandria database"}, "values": {"is_altermagnet": false, "largest_spin_moment_within_a_sphere_μB": 4.07}, "ground_state": {"method": "r²SCAN+rVV10", "program": "dft", "energy_above_hull_meV_per_atom": 52, "magnetic_order": "antiferromagnetic"}, "notes_on_the_results": {"notes": ["In the calculated order, spins are parallel out to 4.02 Å, and opposed in all of the Mn–Mn pairs at 6.36 Å and in all at 6.65 Å. The real crystal's pattern can be another.", "It isn't an altermagnet, since a translation takes one spin's atoms to the other's, which makes the two spins' bands the same at every k-point. None of the orders that were searched is one."]}}